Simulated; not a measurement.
{"formula": "Ba3TiO5", "space_group": "I4/mcm", "property": "band gap under pressure", "method": {"name": "r²SCAN, from cells of slightly less and more volume with the shape and atoms relaxed, at 0 K", "program": "dft", "known_error": "In our tests of r²SCAN on nine mostly stiff crystals without moments, the gap's dE/d ln V was on average 1.0 eV from the measured one and its dE/dP 7 meV per GPa, though a soft crystal's error per GPa can be many times that."}, "notes": ["The remaining notes are on the crystal's structure and ground state.", "In a wide-gap oxide of Ti, V, Nb, Ta, Mo or W, the gap in r²SCAN is typically 0 to 15% below the measured edge of absorption, by our tests."], "values": {"gap_slope_with_pressure_meV_per_GPa": -23.6, "gap_slope_with_log_volume_eV": 1.76, "least_direct_gap_slope_with_log_volume_eV": 1.69, "hydrostatic_bulk_modulus_GPa": 74.7}, "structure": {"cell": {"a": 7.31, "c": 11.894}, "sites": [["Ba", "4a", 0, 0, 0.25], ["Ba", "8h", 0.1799, 0.6799, 0], ["Ti", "4b", 0, 0.5, 0.25], ["O", "4c", 0, 0, 0], ["O", "16l", 0.1391, 0.6391, 0.3427]], "relaxed_in": "r²SCAN", "starting_structure": "a calculated one from the Materials Project"}, "ground_state": {"method": "r²SCAN", "program": "dft", "energy_above_hull_meV_per_atom": 0, "band_gap_eV": 3.18, "magnetic_order": "none"}, "notes_on_the_results": {"notes": ["With 2% less and more volume (steps of 0.02 in ln V), and the shape and atoms relaxed, the pressure changes by +1.56 and −1.43 GPa, which is a bulk modulus of 74.7 GPa. Each 1% of volume changes a by 0.40% and c by 0.19%.", "The r²SCAN gap changes by −34 meV when squeezed and by +36 meV when stretched, so dE/d ln V is 1.76 eV and dE/dP is −23.6 meV per GPa.", "The least direct gap changes by −32 meV when squeezed and by +35 meV when stretched, so its dE/d ln V is 1.69 eV and its dE/dP is −22.7 meV per GPa."]}, "run_times": {"this_property": ["r²SCAN relaxation in a fixed cell, 5 runs (18 atoms, 5×5×5 k-mesh): from 9 s (1 step) to 28 s (5 steps) on 16 vCPUs, summing to 80 s.", "r²SCAN single point with band energies, 3 runs (18 atoms, bands at 33 k-points): from 9 s to 10 s (both of those: 32 k-points) on 4 vCPUs (AMD EPYC), summing to 28 s.", "Together these used 23 vCPU-minutes."]}}